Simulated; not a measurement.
{"material": "A free film of non-polar orthorhombic (Pbcn) Hf0.5Zr0.5O2 with (011) faces, 8 layers of cations thick, at its crystal's own lattice, with 2 × (H2O taken up) on each face of the cell", "series": ["A free film of non-polar orthorhombic (Pbcn) Hf0.5Zr0.5O2 with (011) faces, 8 layers of cations thick, at its crystal's own lattice, with both faces ended alike. What changes is the ending.", "A free film of Hf0.5Zr0.5O2 with faces that come from the fluorite cube's {110}, 8 layers of cations thick, at its crystal's own lattice, with 2 × (H2O taken up) on each face of the cell. What changes is the phase and its face.", "A free film of a compound in the phase non-polar orthorhombic (Pbcn) with (011) faces, 8 layers of cations thick, at its crystal's own lattice, with 2 × (H2O taken up) on each face of the cell. What changes is the compound.", "A free film of non-polar orthorhombic (Pbcn) Hf0.5Zr0.5O2 with (011) faces, 8 layers of cations thick, at its crystal's own lattice, with n × (H2O taken up) on each face of the cell. What changes is the number n."], "method": "Plane-wave PAW DFT in VASP 6.6.1, with static nuclei and a 600 eV cutoff, on a neutral periodic film of Hf8Zr8O36H8 with 14 Å of vacuum and a dipole correction. It was cut from the crystal's r²SCAN+rVV10 structure (indexed on a cell of 4.949, 5.694 and 5.209 Å at 90.0°, 90.0° and 90.0°), with a face of 4.949 × 7.717 Å at 90.0°. Hf and Zr fill alternate planes, which cross the film. Energies are on a 2×1 k-mesh that is shifted off Γ. Levels are on a 2×2 one with Γ, which can miss a band's edge, and so are HSE06's energies, as differences from r²SCAN+rVV10's. One-shot HSE06 is HSE06's energy and levels on r²SCAN+rVV10's orbitals, without self-consistency. There is no vibrational energy, substrate or electrode. The learned potential PET-MAD, with an electrostatic term of ours, relaxed 1480 arrangements of a face on 2 cuts of the crystal, with the inside held, and then 64 whole films. It also relaxed 16 starts made from the forms that like films take at another thickness or strain, in a smaller cell or in a like compound, or from its own with Hf and Zr exchanged. With steps from PET-MAD, r²SCAN+rVV10 relaxed 8 structures, and this is the lowest that keeps the phase. The others ended +0.10, -0.60, -0.60, -0.75, -0.85, -0.97 and -1.03 eV from it. No larger cell was searched, and no other phase unless this film or a like one fell into it. Every atom was free, with no symmetry. The other functionals' values are single points on that structure and on its crystal's. By our own marks, a film keeps its phase if at most a twentieth of its middle layers' bonds break, as few are new, and as vectors they lie within 0.35 Å of the crystal's on average. A bond that moves by over 1.2 Å counts as broken.", "known_errors": ["r²SCAN+rVV10's adsorption energies of water, with no vibrations, against 10 heats measured on oxides' powders: 39% off on average (our mark is 25%), and 10 are too large in size; the changes between them are 59% off (mark 50%), and 26 of 33 go the right way. This missed our marks.", "r²SCAN+rVV10's adsorption energies of water and ammonia, with no vibrations, against 6 from thermal desorption off single faces of TiO2 and MgO: 24% off on average (our mark is 25%), and 5 are too large in size; the changes between them are 40% off (mark 50%), and 6 of 6 go the right way. This met our marks.", "r²SCAN+rVV10's surface energies with water, against 7 measured on powders: 62% off on average (our mark is 25%), and 0 are too large in size; the changes between them are 92% off (mark 50%), and 13 of 17 go the right way. This missed our marks.", "The crystals' ionisation energies in HSE06, one-shot or self-consistent, against 9 from photoemission on oxides and GaN: 7% off on average (our mark is 10%), and 3 are too large in size; the changes between them are 71% off (mark 50%), and 24 of 27 go the right way. This missed our marks.", "A search with twice the effort, from another seed, found a lower form, by over 0.02 J/m², in 3 of 34 films with an ending or moved ions that keep their phase. The largest gain was 0.09 J/m², or 8% of their mean surface energy.", "The records give the forms so found, but a film with no such start may have missed as much.", "With hydrogen on the faces, the levels depend on which of several nearly tied arrangements is lowest. In 33 of our first 94 watered films with several forms, those within 0.1 eV of each other differed by over 0.5 eV in the vacuum's step, and by up to 1.9 eV, or 30% of an ionisation energy.", "In PBEsol, Quantum ESPRESSO's energies for each area differ from VASP's by 1.1% on average, in 82 of our bare films.", "On average over the 306 of our bare Hf0.5Zr0.5O2 films that had both, one-shot HSE06 differs from self-consistent HSE06 by 0.2% in the energy for each area, +0.05 eV (+0.6%) in the ionisation energy and +0.13 eV (+2.4%) in the gap."], "doubts": ["Some of these results are doubtful; see the notes after them."], "thickness_at_the_crystal's_density_nm": 1.54, "r²SCAN+rVV10_phase": "Of the 66 bonds that its middle has as cut, it has broken 0, and it has made 0 new. As vectors they lie 0.07 Å from the crystal's. The coordination there is 5.8. So it keeps its phase. It is only metastable, as another film that was found lies 1.03 eV a cell (64 meV per cation) lower in r²SCAN+rVV10, at the same lattice. Of the 66 bonds that that one's middle has as cut, it has broken 6, and it has made 16 new. As vectors they lie 0.66 Å from the crystal's. The coordination there is 6.4. So it has left its phase, as it was cut. Of the compound's crystals that we calculated, each turned and strained to fit, the nearest to its middle is polar orthorhombic (Pca2₁), with the atoms a root-mean-square 0.10 Å off, and the next is tetragonal (P4₂/nmc), at 0.35 Å.", "energies": {"about": "The film's energy over that of its crystal and the gases, for the area of its two faces, so it's their mean. The cell takes up 4 H2O, as free molecules at 0 K.", "surface_energy_J_per_m2": {"r²SCAN+rVV10": 0.439, "r²SCAN": 0.347, "PBEsol": 0.305, "LDA": 0.208, "one-shot HSE06": 0.372, "spread_as_percent_of_the_main_value": 53}, "the_compound's_usual_phase": "monoclinic (P2₁/c)", "the_film's_energy_over_that_phase's_crystal_and_the_gases_meV_per_cation": {"r²SCAN+rVV10": 262.8, "r²SCAN": 210.8, "PBEsol": 237.0, "LDA": 256.3, "one-shot HSE06": 193.1}, "its_own_crystal's_part_of_that_meV_per_cation": {"r²SCAN+rVV10": 131.9, "r²SCAN": 107.4, "PBEsol": 146.2, "LDA": 194.4, "one-shot HSE06": 82.2}, "coverage": "5.24 × (H2O taken up) per nm²", "energy_of_the_change_from_the_bare_film_eV": {"for": "each (H2O taken up)", "r²SCAN+rVV10": -1.793, "r²SCAN": -1.653, "PBEsol": -1.525, "LDA": -1.866, "one-shot HSE06": -1.467, "methods_agree_on_the_sign": "yes"}}, "r²SCAN+rVV10_stress": {"about": "The film's stress beyond its crystal's, as the mean of its two faces. It's positive where a face would shrink, and x is along the cell's first axis.", "surface_stress_N_per_m": {"xx": -1.27, "yy": 1.71, "xy": -0.12}}, "levels_eV": {"the_top's_vacuum_over_the_bottom's": {"r²SCAN+rVV10": 0.12, "r²SCAN": 0.12, "PBEsol": 0.12, "LDA": 0.12}, "about_the_edges": "Against the vacuum beside each face. The film's own edges are its last filled and first empty levels, wherever in the film they lie. The crystal's edges are those of the bulk, placed by the mean potential at the middle layers' cations, so they leave out surface states and confinement.", "the_film's_own_edges": {"r²SCAN+rVV10": {"top": {"ionisation_energy": 7.21, "electron_affinity": 2.02}, "bottom": {"ionisation_energy": 7.09, "electron_affinity": 1.9}, "gap": 5.19}, "one-shot HSE06": {"top": {"ionisation_energy": 7.97, "electron_affinity": 1.54}, "bottom": {"ionisation_energy": 7.85, "electron_affinity": 1.42}, "gap": 6.43}}, "the_crystal's_edges": {"r²SCAN+rVV10": {"top": {"ionisation_energy": 7.34, "electron_affinity": 2.15}, "bottom": {"ionisation_energy": 7.23, "electron_affinity": 2.03}, "gap": 5.19}, "one-shot HSE06": {"top": {"ionisation_energy": 8.1, "electron_affinity": 1.69}, "bottom": {"ionisation_energy": 7.98, "electron_affinity": 1.57}, "gap": 6.41}}, "change_in_the_crystal's_ionisation_energy_from_the_bare_film_as_the_faces'_mean": {"r²SCAN+rVV10": -0.58, "one-shot HSE06": -0.57, "methods_agree_on_the_sign": "yes"}, "a_triplet's_energy_over_this_state_in_r²SCAN+rVV10": "about 5.3. "}, "r²SCAN+rVV10_structure": {"about": "Coordinations are Hoppe's effective ones, with their weighted bond lengths. An anion's charge is Bader's, with its hydrogens'. A face's anions are those down to 1.2 Å under its outer layer of cations. As cut, each layer has cations at more than one height, and the spacings are between the layers' mean heights, not between single planes.", "space_group_within_0.05_A": "P1", "its_cut_leaves_two_like_faces": true, "the_crystal": {"coordination": 5.8, "bond_A": 2.089, "bader_charge_e": 2.68, "anions": ["8 O on 3 cations at 2.10 Å, -1.34 e"]}, "layers_of_cations_from_the_top": {"coordination": [5.2, 5.8, 5.8, 5.8, 5.8, 5.8, 5.8, 5.1], "bond_A": [2.056, 2.086, 2.093, 2.086, 2.086, 2.091, 2.087, 2.056], "bader_charge_e": [2.66, 2.68, 2.68, 2.68, 2.68, 2.68, 2.67, 2.66]}, "spacings_between_them_A": [1.808, 1.926, 1.937, 1.895, 1.924, 1.908, 1.801], "their_changes_from_the_crystal's_percent": [-5.9, 0.2, 0.8, -1.4, 0.1, -0.7, -6.3], "each_face's_anions_and_any_foreign_ones_inside": {"top": ["1 O on 2 cations at 2.00 Å, -1.29 e", "1 O on 3 cations at 2.10 Å, -1.32 e", "2 OH on 1 cation at 2.00 Å, -0.66 e", "2 OH on 2 cations at 2.15 Å, -0.69 e"], "bottom": ["1 O on 2 cations at 1.99 Å, -1.28 e", "1 O on 3 cations at 2.13 Å, -1.34 e", "2 OH on 1 cation at 1.99 Å, -0.66 e", "2 OH on 2 cations at 2.13 Å, -0.68 e"]}, "cell_A": [[4.949, 0.0, 0.0], [0.0, 7.717, 0.0], [0.0, 0.0, 32.0]], "fractional_positions": {"H": "0.6178 0.4768 0.7807; 0.7560 0.8502 0.7576; 0.0926 0.0844 0.7541; 0.1884 0.3585 0.7326; 0.6803 0.4428 0.2609; 0.4021 0.9477 0.2609; 0.1223 0.3596 0.2210; 0.7087 0.7164 0.2193", "O": "0.6086 0.5896 0.7681; 0.2524 0.1448 0.7454; 0.7122 0.8757 0.7290; 0.1865 0.4566 0.7127; 0.7115 0.2884 0.6997; 0.2708 0.8305 0.6869; 0.7770 0.6103 0.6641; 0.2601 0.1659 0.6500; 0.7291 0.9936 0.6439; 0.2398 0.5603 0.6287; 0.7270 0.3330 0.6065; 0.2336 0.8966 0.5895; 0.7789 0.7217 0.5831; 0.2730 0.2924 0.5657; 0.7737 0.0599 0.5472; 0.2788 0.6271 0.5307; 0.7293 0.4517 0.5236; 0.2296 0.0200 0.5062; 0.7308 0.7872 0.4866; 0.2216 0.3556 0.4707; 0.7718 0.1810 0.4637; 0.2721 0.7485 0.4466; 0.7675 0.5138 0.4266; 0.2879 0.0853 0.4114; 0.7413 0.9143 0.4047; 0.2273 0.4764 0.3883; 0.7484 0.2470 0.3632; 0.2189 0.8129 0.3520; 0.7498 0.6492 0.3443; 0.2786 0.2006 0.3319; 0.7586 0.9811 0.3035; 0.2193 0.5201 0.2968; 0.6943 0.3593 0.2838; 0.2172 0.9421 0.2702; 0.7754 0.6666 0.2447; 0.1172 0.2407 0.2299", "Zr": "0.5018 0.6267 0.7090; 0.9820 0.3615 0.6563; 0.5004 0.0971 0.5940; 0.0019 0.8207 0.5336; 0.4994 0.5476 0.4744; 0.0009 0.2736 0.4137; 0.5109 0.9985 0.3551; 0.9960 0.7313 0.2953", "Hf": "0.4957 0.0712 0.6982; 0.0104 0.7997 0.6379; 0.5000 0.5266 0.5798; 0.9990 0.2537 0.5192; 0.5030 0.9818 0.4600; 0.9985 0.7069 0.4004; 0.4881 0.4424 0.3398; 0.0055 0.1838 0.2870"}}, "notes_on_the_results": {"doubts": ["Any faces with which it leaves its phase are passed over, so its faces needn't be those that it has at other thicknesses.", "No barrier towards the lower film was calculated, so this one may only rest on a shoulder on the way there."]}, "run_times": ["a crystal's r²SCAN+rVV10 relaxation in VASP, with steps from PET-MAD, 5 runs (12 to 24 atoms): 246 to 776 s each on 16 vCPUs (AMD EPYC, Intel Xeon).", "a search of the faces with the learned potential PET-MAD, 6 runs (48 to 60 atoms): 368 to 832 s each on 16 vCPUs (AMD EPYC, Intel Xeon).", "a film's r²SCAN+rVV10 relaxation in VASP, with steps from PET-MAD, 15 runs (48 to 60 atoms): 363 to 2,392 s each on 16 vCPUs (AMD EPYC, Intel Xeon).", "relaxations with the learned potential PET-MAD, 6 runs (48 to 60 atoms): 31 to 92 s each on 8 vCPUs (AMD EPYC, Intel Xeon).", "a film's single points in VASP, in r²SCAN+rVV10, r²SCAN, PBEsol and the LDA, with Bader's charges by critic2, 2 runs (48 to 60 atoms): 1,123 to 1,131 s each on 16 vCPUs (AMD EPYC).", "a film's r²SCAN+rVV10 single point in VASP, as a triplet (60 atoms): 1,526 s on 16 vCPUs (AMD EPYC).", "a film's one-shot HSE06 single point in VASP, after one in r²SCAN+rVV10, 2 runs (48 to 60 atoms): 1,003 to 1,046 s each on 16 vCPUs (AMD EPYC).", "a crystal's single points in VASP, in r²SCAN+rVV10, r²SCAN, PBEsol and the LDA, with Bader's charges by critic2 (12 atoms): 188 s on 8 vCPUs (AMD EPYC).", "a crystal's one-shot HSE06 single point in VASP, after one in r²SCAN+rVV10, 3 runs (12 atoms): 189 to 210 s each on 8 vCPUs (AMD EPYC).", "a crystal's single points in VASP, in r²SCAN+rVV10, r²SCAN, PBEsol and the LDA, with Bader's charges by critic2, 2 runs (12 atoms): 199 to 322 s each on 16 vCPUs (AMD EPYC, Intel Xeon).", "a film's HSE06 single point in VASP, after one in r²SCAN+rVV10 (48 atoms): 4,391 s on 32 vCPUs (Intel Xeon).", "a crystal's HSE06 single point in VASP, after one in r²SCAN+rVV10 (12 atoms): 634 s on 16 vCPUs (Intel Xeon).", "a molecule's r²SCAN+rVV10 relaxation in VASP, and its single points in the other functionals (3 atoms): 457 s on 16 vCPUs (AMD EPYC)."]}